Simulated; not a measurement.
{"film": "IrAl", "face": "IrAl(110)", "precursor": "Ir(acac)(CO)2", "co_reactants": ["AlH(CH3)2"], "abbreviations": {"Hacac": "acetylacetone (enol), C5H8O2", "acac": "acetylacetonate, C5H7O2"}, "about": "A calculated cycle of thermal atomic layer deposition (ALD), in growth on one face of the film itself, so it says nothing of nucleation on another material. Its values are calculated, and use a measurement only where they say so. The precursor and the process may never have been tried, and volatility wasn't calculated. * marks an adsorbed species, (g) a gas and (s) a solid. Formulas show which atoms are joined, and no multiple bonds.", "caveat": "In rev-vdW-DF2's tests of this slab with Cl, CO and an adatom, a finer k-mesh than the energies' moved an energy of adsorption by up to 0.04 eV (2.2%), a wider cell (where the site was the same) by 0.02 eV (1.0%), and more held layers by 0.08 eV (4.1%), where the percentages are of those energies' mean size.", "series": ["Thermal ALD on IrAl(110) with AlH(CH3)2, in which the metal's precursor changes", "Thermal ALD on IrAl(110) from Ir(acac)(CO)2, in which the co-reactant changes", "Thermal ALD from Ir(acac)(CO)2 and AlH(CH3)2, in which the film or its face changes"], "conditions": "Ir(acac)(CO)2 at 10 Pa for 2 s, then AlH(CH3)2 at 100 Pa for 10 s, each followed by 5 s in vacuum. Single AlH(CH3)2 units are in equilibrium with larger molecules, which are taken to land as such units with no barrier.", "method": {"slab": "The slab was cut from the crystal at rev-vdW-DF2's lattice (a = 3.006 Å), and is 6.5 Å thick, with its lowest 50% of atoms held and Al and Ir outermost. In rev-vdW-DF2 it had the lowest surface energy, by only 1 to 3%, of 8 endings of 5 low-index faces that aren't polar, each in its smallest cell, at chemical potentials midway between those of the film's equilibria with its two neighbouring solids.", "dft": "Plane-wave PAW DFT in our DFT code. Each adsorbed fragment and each step was calculated alone on a slab about 11 to 14 Å wide. Learned potentials proposed poses and paths, and rev-vdW-DF2 gave the structures and the adsorbates' harmonic vibrations. r²SCAN+rVV10, optB88-vdW and RPBE are single points on those. optB88-vdW is close kin to rev-vdW-DF2, so their agreement shows little. RPBE has no dispersion, and can leave a molecule unbound on those structures, which acts as a false barrier to its landing, so its kinetics means little for bulky precursors.", "network": "The steps were listed by rule: the loss of each ligand, the scissions of small fragments, chosen transfers of H and of ligands, and the ways to volatile products. A step outside that list may be faster. A metal complex or silane that any of our cycles doses is taken only in the pose in which it lands, even where a step makes it on the face. Some have a form that is lower by 0.2 to about 2 eV, so such a step can be far too slow. A larger ligand breaks down only by the one or two routes that a rough search with the learned potential PET-MAD found easiest, and takes H in one order. That choice matters: for one Ru precursor, adding other cycles' carbon fragments cut the growth 7 to 600 times, and the precursor's own deposition thousands of times. The co-reactant by itself runs on all this cycle's steps, which depend on the precursor's ligands, so its own deposit, and whether growth counts as self-limited, can differ greatly between cycles on one face.", "rates": "Harmonic transition-state theory, on the adsorbates' own modes less a saddle's lowest, with those under 50 cm⁻¹ raised to that, and ideal gases with their full entropy. There's no tunnelling, and equivalent paths count once. Diffusion and a molecule's landing in its adsorbed state are assumed to have no barrier. An atom joins or leaves a solid, with no barrier, as a bare adatom. On a flat face a lone one usually lies well above the solid, so the last ligand may leave more easily at a real step or island. A metal atom can also do so with one of the face's O, as at a kink, and in a further run with one halogen. Either can give etching, which may or may not be real. Where DFT's layers of a compound film's own elements, or of Al or Zn, gather into islands, atoms also pass straight between those and the solids, which can speed etching as well as growth, though a step's values are a lone adatom's. Other atoms first have to leave theirs.", "simulation": "Our own mean-field rate equations, with 15 sites a nm² and nothing fitted to measurements, ran from the clean face for up to 100 cycles. Residues can go on building up for thousands, so even a growth that isn't marked as still changing may later fall, or stop. By-products never return, one with a metal, Si or B but no C or H leaves no faster than its vapour pressure in that functional allows (where it isn't also a reactant, and the calculated solids and 100 Pa of O2 can make it up; RPBE's is often many powers of ten above the others', and can give false etching), and the face keeps its structure. In a cycle, residues stay on top and block the face, and a solid that their chemical potentials favour is only noted. The precursor was also run by itself, on the steps that all its cycles on this face share, and once more with its metal's carbides, nitrides, oxides and phosphides free to grow and one atomic layer of the film within reach. Any carbon of its own can also become graphite, with no barrier, in a third such run, and in no other. In those three its own O, and its N except on a nitride, are crowded as its other fragments are. No other solid has a surface of its own, so the model can miss the growth of an oxide that ends a real window. The cycles ended sooner only where they repeated exactly, or were very slow to integrate. Any others are marked as still changing if their deposit varied by over 5% plus 0.005 atoms a nm² in the last 30, unless they swing. A swing's mean can depend on the time steps. The metal and each calculated compound of the film's two elements can grow, with no barrier to nucleation or to mixing, though a bare metal atom reaches a compound only through its pure solid, and one atomic layer of the earlier film can react in each cycle, or in the whole of a reactant's run by itself. Many windows rest on that depth. Bare foreign adatoms that are under 1e-20 a site name no solid, unless the face also holds islands of them, or bare carbon chains.", "crowding": "A fragment's binding weakens as in DFT's layers of it, or of one with the same two or more atoms other than H, and steeply beyond the densest, which a small cell can make too sharp for a large ligand. Any other, and NH3, is raised by the layer's spreading pressure times its van der Waals footprint, and if it's volatile by at most its binding. Any attraction in DFT's layers is left out, unless single atoms gather into islands. A gas with a calculated vapour pressure counts as volatile above 1e-4 Pa, a sharp switch that can itself start or stop the growth. Only this cycle's own layers lend their curves, so another cycle on this face may crowd the same fragment differently. A molecule that may lie on top of the layer takes almost no room, so one that evaporates slowly can pile up past a layer. A metal complex's saddle is raised as its reactants are, and any other by the mean of its two sides. There are no hydrogen bonds between unlike species, so NH3 and H2O are hindered too much. In 5678 of our rev-vdW-DF2 calculations of a fragment or a saddle in a layer of another, made after this rule was chosen, the mean rise was 0.52 eV, and 0.80 eV by this rule, whose mean error was 0.50 eV (77% of the rises' mean size). 40% of those layers were of O, CO, Cl or F, and 75% on pure metals. A full layer can jam, since a step's products need their whole size in it, which can give a false lack of growth. Growth can be very sensitive to those sizes: making one residue 7% smaller cut one cycle's a hundredfold, and giving fragments that differ only in H their own sizes, in place of one, moved some onsets by over 200 K, in several functionals alike. The model also assumes that H crowds only H, that bare metal atoms crowd only each other, that a co-reactant's own O, N, halogen, Si, B, Al or Zn species crowd only each other (but for O beside a halide or oxide precursor), and that all the rest crowd each other. In DFT's layers those groups do crowd each other. The assumption stands in for a real layer's defects and for reactions on top of it, so the groups' amounts can add up to more than a real face holds. One further run has a single group. Where a layer was calculated in two cells, and its lone fragment binds more strongly in the wider one than in the narrower, that gain is left out, as is any smaller repulsion."}, "checks_against_measurements": ["This model missed our pass mark against published processes (70% of each outcome right, and temperatures within 50 K, better than guessing their median and 75% in order). So did an earlier version, whose cases guided its changes. It ran at its own doses, on flat faces, and is fitted to no case, but wasn't built blind to any. Growth counted, self-limited or not, at any temperature that the paper tried, unless one foreign solid stayed favoured. The figures are rev-vdW-DF2's. Its new cases are too few for a pass. Of 6 processes that grew the metal, it grew it in 3, but all of those are just old cases with one more dose. In 6 that grew an oxide or a nitride, it grew no metal, but nothing else either. For 7 precursors, its temperatures of decomposition were a mean 219 K from the published ones (42% of the absolute temperature; +162 K with its sign), or 120 K (23%; +40 K) if their carbon can become graphite, against 85 K for guessing their median. Many of the published ones are only upper bounds, and one is disputed. On the old cases, which are no test of the changes, it grew the metal in 19 of the 24 that did (RPBE in 4, and rev-vdW-DF2 in 2 if every adsorbate crowds every other), and wrongly in 3 of the 11 that didn't. It was off by 78 K (16%; +58 K) in 18 lowest reported temperatures of growth, against 47 K for guessing, and by 267 K (50%; +255 K) in 8 of decomposition, or 126 K (24%; +37 K) with graphite, against 86 K. Temperatures outside 50 to 650 °C count as those ends, and without graphite 9 of the 15 precursors didn't decompose below 650 °C. Most of the processes that grew the metal burn the ligands of Ru, Rh or Ir, and none confirms the model's growth from a chloride, or of a silicide or an aluminide.", "Against the tabulated enthalpies of 26 whole reactions of 12 precursors (halides, carbonyls and RuO₄), for each molecule of precursor, the mean absolute error was 1.57 eV (47% of the mean size) in rev-vdW-DF2, 1.59 (47%) in r²SCAN+rVV10, 1.94 (57%) in optB88-vdW and 1.76 (52%) in RPBE. Every one was too far uphill in every method, so the methods' spread doesn't show this error. VASP repeated three of them in all but RPBE, and was a further 0.05 to 0.36 eV uphill (2% to 13% of the error). In rev-vdW-DF2, 93 differences between them of over 0.3 eV (5.1 on average) were 15% off, and 95% had the right sign. So rev-vdW-DF2 missed our pass mark (0.5 eV and 15%). For 3 that burn two precursors' ligands, the mean absolute error was 5.53 eV (8.9% of the mean size) in rev-vdW-DF2, 4.46 (7.1%) in r²SCAN+rVV10, 5.67 (9.1%) in optB88-vdW and 4.88 (7.8%) in RPBE. So rev-vdW-DF2 missed our pass mark (the same).", "Against 15 barriers of small molecules on Ru, Rh, Ir and NiAl, derived from measurements (three are those of functionals that match molecular beams, one of them RPBE), the mean absolute error was 0.41 eV (46% of the mean size) in rev-vdW-DF2, 0.50 (55%) in r²SCAN+rVV10, 0.35 (39%) in optB88-vdW and 0.16 (18%) in RPBE. On average rev-vdW-DF2 put the 7 from the gas 0.56 eV (77%) too low, the 5 splittings on the surface 0.29 eV (31%) too low and the 3 recombinations 0.28 eV (22%) too high. In rev-vdW-DF2, 29 differences between them of over 0.2 eV (0.87 on average) were 58% off, and 86% had the right sign. So rev-vdW-DF2 missed our pass mark (0.2 eV and 25%, with differences under 50% off and 85% right in sign). RPBE met it. Trends between faces are barely tested. No measured case had a halogen, a precursor or a large ligand, or was on Mo or a silicide.", "Against 9 binding energies of H, O and small molecules on Ru, Rh and Ir, derived from measurements, the mean absolute error was 0.33 eV (29% of the mean size) in rev-vdW-DF2, 0.49 (43%) in r²SCAN+rVV10, 0.33 (29%) in optB88-vdW and 0.29 (25%) in RPBE. In rev-vdW-DF2, all of them were too strong. RPBE's error is mostly that of NH₃ and two alkanes, which it binds too weakly or not at all. In rev-vdW-DF2, 7 differences between them of over 0.2 eV (0.61 on average) were 25% off, and 100% had the right sign. So rev-vdW-DF2 missed our pass mark (0.2 eV and 25%, with differences under 50% off and 85% right in sign). Trends between faces are barely tested. No measured case had a halogen, a precursor or a large ligand, or was on Mo or a compound."], "this_network": {"fragments": 77, "steps": {"with a saddle": 108, "with no saddle on their lowest proposed path": 1, "with an estimated top": 2, "left out for want of a value": 1}, "layers": 14, "left_out": ["AlH2(acac)* → AlH2* + acac*"]}, "how_steps_are_given": "Each functional's list is the reaction energy and the barrier (electronic, in eV), and log10 of the rate constant per second at 200, 300 and 400 °C. All are for the bare face, and count from reactants that lie apart, so crowding changes them. A rate is the constant times each reactant's coverage, and a landing's is for one site at its dose's pressure. The bonds and the prefactor are rev-vdW-DF2's, and the prefactor goes with the electronic barrier at 300 °C. The lists of fastest steps rank only scissions, chosen transfers and desorption, and not additions or most other reverse steps, which may be faster.", "cycle": {"simulation": "rev-vdW-DF2's at 400 °C", "outcome": "the cycles deposit an excess of the co-reactant's metal, with solid C favoured; the co-reactant by itself, from the clean face, goes on depositing its own metal", "route": "A closed route for one unit of film, which doesn't run at any useful rate. It's pieced together from the commonest steps in any of that simulation's cycles, with a preference for taking up a co-reactant and for ordinary by-products.", "net": {"reaction": "Ir(acac)(CO)2(g) + AlH(CH3)2(g) → IrAl(s) + CH3C(O)CHCCH2(g) + 1/3 CH3CCH(g) + 3 CO(g) + 10/3 H2(g)", "electronic energy, and free energy at 200, 300 and 400 °C with each gas at 1 bar, in eV": {"rev-vdW-DF2": [3.76, -0.51, -1.25, -1.99], "r²SCAN+rVV10": [4.1, -0.17, -0.91, -1.65], "optB88-vdW": [3.81, -0.46, -1.2, -1.94], "RPBE": [3.54, -0.73, -1.47, -2.21]}, "agreement": "The functionals agree on the sign at 300 °C, where they differ by up to 0.56 eV, or 46% of its mean size.", "by_other_methods": {"about": "Enthalpy at 298 K, partly from measurement. The gases and the solid's free atoms are in each method, in Gaussians, with rev-vdW-DF2's vibrations. The atoms condense by their elements' measured enthalpies of sublimation (CRC Handbook, 2000), and a compound forms from its elements in rev-vdW-DF2. It has no spin–orbit coupling, whose lowering of a heavy atom would put deposition further downhill. No rate or simulation uses it. Against the tabulated enthalpies of 12 reductions of gaseous halides and oxides by H₂, the mean absolute error was 0.46 eV (20% of the mean size) in ωB97M-V, 0.55 (23%) in ωB97M(2) and 0.35 (15%) in CCSD(T). So ωB97M-V missed our pass mark (0.5 eV and 15%). On the 26 reactions by which the slabs' methods were checked, the mean absolute error was 0.72 eV (21% of the mean size) in ωB97M-V, 0.85 (25%) in ωB97M(2) and 0.32 (9.4%) in CCSD(T). On the 3 that burn ligands, the mean absolute error was 1.68 eV (2.7% of the mean size) in ωB97M-V, 1.68 (2.7%) in ωB97M(2) and 0.32 (2.1%) in CCSD(T) (on the 1 that gave a value). No scored case had Rh or Ir.", "enthalpy_at_25_°C_eV": {"CCSD(T)": 2.58, "ωB97M-V": 2.54, "ωB97M(2)": 3.26}}}, "doses": [{"dose": "Ir(acac)(CO)2", "sum": "Ir(acac)(CO)2(g) + Al* → IrAl(s) + CH3C(O)CHCCH2(g) + 2 CO(g) + 1/2 H2(g) + O*", "steps": [{"step": "Ir(acac)(CO)2(g) → Ir(acac)(CO)2*", "rev-vdW-DF2": [-2.72, 0.0, 3.6, 3.6, 3.6], "r²SCAN+rVV10": [-3.15, 0.0, 3.6, 3.6, 3.6], "optB88-vdW": [-2.68, 0.0, 3.6, 3.6, 3.6], "RPBE": [-0.92, 0.0, 3.6, 3.6, 3.6]}, {"step": "Ir(acac)(CO)2* → Ir(acac)(CO)* + CO*", "rev-vdW-DF2": [-0.54, 0.53, 7.5, 8.5, 9.2], "r²SCAN+rVV10": [-0.71, 0.53, 7.5, 8.5, 9.2], "optB88-vdW": [-0.46, 0.49, 7.9, 8.8, 9.5], "RPBE": [-0.02, 0.42, 8.6, 9.4, 10.0], "bonds_at_the_saddle": "Ir–C 3.19 Å", "log10_prefactor": 13.1}, {"step": "Ir(acac)(CO)* → Ir(CO)* + acac*", "rev-vdW-DF2": [0.06, 0.86, 5.6, 7.2, 8.3], "r²SCAN+rVV10": [0.21, 1.08, 3.3, 5.3, 6.7], "optB88-vdW": [-0.01, 0.71, 7.3, 8.6, 9.5], "RPBE": [-0.08, 0.28, 11.8, 12.3, 12.7], "bonds_at_the_saddle": "Ir–O 3.54 Å", "log10_prefactor": 14.8}, {"step": "acac* → CH3C(O)CHC(CH2)O* + H*", "rev-vdW-DF2": [-0.39, 0.64, 7.4, 8.4, 9.1], "r²SCAN+rVV10": [-0.47, 0.56, 8.2, 9.1, 9.7], "optB88-vdW": [-0.38, 0.67, 7.0, 8.1, 8.9], "RPBE": [-0.39, 0.62, 7.5, 8.5, 9.2], "bonds_at_the_saddle": "C–H 1.44 Å", "log10_prefactor": 14.0}, {"step": "CH3C(O)CHC(CH2)O* → CH3C(O)CHCCH2* + O*", "rev-vdW-DF2": [0.03, 1.01, 2.9, 4.7, 5.9], "r²SCAN+rVV10": [0.11, 1.06, 2.4, 4.3, 5.6], "optB88-vdW": [-0.06, 0.97, 3.4, 5.1, 6.3], "RPBE": [-0.17, 1.17, 1.3, 3.3, 4.8], "bonds_at_the_saddle": "C–O 1.79 Å", "log10_prefactor": 13.6}, {"step": "CH3C(O)CHCCH2* → CH3C(O)CHCCH2(g)", "rev-vdW-DF2": [2.76, 2.76, -9.1, -4.1, -0.6], "r²SCAN+rVV10": [3.01, 3.01, -11.7, -6.3, -2.5], "optB88-vdW": [2.74, 2.74, -8.8, -3.9, -0.4], "RPBE": [1.58, 1.58, 3.6, 6.3, 8.3], "log10_prefactor": 20.2}, {"step": "Ir(CO)* → Ir* + CO*", "rev-vdW-DF2": [0.16, 0.66, 5.6, 6.8, 7.7], "r²SCAN+rVV10": [0.14, 0.62, 6.0, 7.2, 8.0], "optB88-vdW": [0.18, 0.73, 4.9, 6.2, 7.2], "RPBE": [0.21, 0.85, 3.6, 5.1, 6.2], "bonds_at_the_saddle": "Ir–C 2.38 Å", "log10_prefactor": 12.6}, {"step": "CO* → CO(g)", "times": "2", "rev-vdW-DF2": [2.19, 2.19, -6.7, -2.8, -0.1], "r²SCAN+rVV10": [2.42, 2.42, -9.0, -4.7, -1.7], "optB88-vdW": [2.11, 2.11, -5.8, -2.0, 0.6], "RPBE": [1.85, 1.85, -3.1, 0.2, 2.5], "log10_prefactor": 16.5}, {"step": "2 H* → H2*, with no saddle by assumption", "times": "1/2", "note": "Many starts of H2* fell apart as they relaxed on the learned potential PET-MAD, so the simulation lets it split and rejoin with no saddle, beside any path that has one. DFT didn't test that.", "reaction_energy_eV": {"rev-vdW-DF2": 1.2, "r²SCAN+rVV10": 1.43, "optB88-vdW": 1.09, "RPBE": 1.04}}, {"step": "H2* → H2(g)", "times": "1/2", "rev-vdW-DF2": [0.04, 0.04, 11.7, 11.6, 11.5], "r²SCAN+rVV10": [0.04, 0.04, 11.7, 11.6, 11.5], "optB88-vdW": [0.06, 0.06, 11.5, 11.5, 11.4], "RPBE": [-0.01, 0.0, 12.2, 12.0, 11.9], "log10_prefactor": 11.9}, {"step": "Ir* → Ir(s)", "reaction_energy_eV": {"rev-vdW-DF2": -1.71, "r²SCAN+rVV10": -1.82, "optB88-vdW": -1.55, "RPBE": -1.53}}, {"step": "Ir(s) + Al* → IrAl(s)", "reaction_energy_eV": {"rev-vdW-DF2": -0.97, "r²SCAN+rVV10": -1.13, "optB88-vdW": -0.99, "RPBE": -1.17}}]}, {"dose": "AlH(CH3)2", "sum": "AlH(CH3)2(g) + O* → Al* + 1/3 CH3CCH(g) + CO(g) + 17/6 H2(g)", "steps": [{"step": "AlH(CH3)2(g) → AlH(CH3)2*", "rev-vdW-DF2": [-2.85, 0.0, 3.7, 4.8, 4.9], "r²SCAN+rVV10": [-3.22, 0.0, 2.7, 4.1, 4.8], "optB88-vdW": [-2.78, 0.0, 3.6, 4.7, 4.9], "RPBE": [-2.13, 0.0, 4.6, 5.0, 4.9]}, {"step": "AlH(CH3)2* → Al(CH3)2* + H*, with no saddle by assumption", "note": "Many starts of AlH(CH3)2* fell apart as they relaxed on the learned potential PET-MAD, so the simulation lets it split and rejoin with no saddle, beside any path that has one. DFT didn't test that.", "reaction_energy_eV": {"rev-vdW-DF2": -0.04, "r²SCAN+rVV10": -0.11, "optB88-vdW": 0.06, "RPBE": 0.06}}, {"step": "Al(CH3)2* → Al(CH3)* + CH3*", "rev-vdW-DF2": [-0.39, 0.22, 11.0, 11.3, 11.6], "r²SCAN+rVV10": [-0.37, 0.15, 11.7, 11.9, 12.1], "optB88-vdW": [-0.41, 0.28, 10.4, 10.8, 11.1], "RPBE": [-0.46, 0.29, 10.2, 10.7, 11.0], "bonds_at_the_saddle": "Al–C 3.54 Å", "log10_prefactor": 13.2}, {"step": "Al(CH3)* → Al* + CH3*", "rev-vdW-DF2": [0.83, 1.61, -4.8, -1.8, 0.3], "r²SCAN+rVV10": [0.93, 1.88, -7.7, -4.2, -1.7], "optB88-vdW": [0.87, 1.64, -5.1, -2.0, 0.1], "RPBE": [1.12, 1.93, -8.1, -4.6, -2.1], "bonds_at_the_saddle": "Al–C 2.67 Å", "log10_prefactor": 12.4}, {"step": "CH3* → CH2* + H*", "times": "2", "rev-vdW-DF2": [-0.05, 0.48, 8.1, 8.8, 9.3], "r²SCAN+rVV10": [-0.17, 0.39, 9.1, 9.6, 10.0], "optB88-vdW": [0.07, 0.62, 6.6, 7.6, 8.2], "RPBE": [0.08, 0.59, 7.0, 7.8, 8.5], "bonds_at_the_saddle": "C–H 1.55 Å", "log10_prefactor": 13.0}, {"step": "CH2* → CH* + H*", "times": "2", "rev-vdW-DF2": [-0.15, 0.59, 7.9, 8.8, 9.5], "r²SCAN+rVV10": [-0.21, 0.63, 7.5, 8.5, 9.2], "optB88-vdW": [-0.09, 0.59, 7.9, 8.8, 9.5], "RPBE": [-0.16, 0.7, 6.7, 7.9, 8.7], "bonds_at_the_saddle": "C–H 1.48 Å", "log10_prefactor": 14.0}, {"step": "2 CH* → C2H2*", "times": "1/3", "rev-vdW-DF2": [-1.17, 0.81, 3.3, 4.8, 5.9], "r²SCAN+rVV10": [-1.2, 0.86, 2.7, 4.4, 5.5], "optB88-vdW": [-1.25, 0.73, 4.1, 5.5, 6.5], "RPBE": [-1.05, 0.98, 1.5, 3.4, 4.7], "bonds_at_the_saddle": "C–C 2.18 Å", "log10_prefactor": 12.0}, {"step": "C2H2* → CHC* + H*", "times": "1/3", "rev-vdW-DF2": [0.52, 1.67, -2.4, 0.5, 2.6], "r²SCAN+rVV10": [0.47, 1.72, -2.9, 0.1, 2.2], "optB88-vdW": [0.55, 1.74, -3.1, -0.1, 2.0], "RPBE": [0.57, 1.69, -2.6, 0.3, 2.4], "bonds_at_the_saddle": "C–H 1.43 Å", "log10_prefactor": 15.2}, {"step": "CHC* → C2* + H*", "times": "1/3", "rev-vdW-DF2": [0.0, 1.06, 3.1, 4.9, 6.2], "r²SCAN+rVV10": [-0.06, 1.07, 3.0, 4.8, 6.1], "optB88-vdW": [0.0, 1.09, 2.7, 4.6, 5.9], "RPBE": [0.08, 1.14, 2.3, 4.2, 5.6], "bonds_at_the_saddle": "C–H 1.48 Å", "log10_prefactor": 14.2}, {"step": "C2* + CH* → CHCC*", "times": "1/3", "rev-vdW-DF2": [0.23, 1.09, 1.1, 3.1, 4.5], "r²SCAN+rVV10": [0.42, 1.19, 0.0, 2.2, 3.7], "optB88-vdW": [0.18, 1.12, 0.7, 2.8, 4.3], "RPBE": [0.27, 1.1, 0.9, 3.0, 4.4], "bonds_at_the_saddle": "C–C 1.99 Å", "log10_prefactor": 12.7}, {"step": "CH* + O* → HCO*", "rev-vdW-DF2": [-0.03, 1.04, 1.4, 3.3, 4.7], "r²SCAN+rVV10": [0.04, 1.15, 0.2, 2.4, 3.9], "optB88-vdW": [-0.04, 1.08, 0.9, 2.9, 4.4], "RPBE": [-0.22, 1.06, 1.1, 3.1, 4.5], "bonds_at_the_saddle": "C–O 1.81 Å", "log10_prefactor": 12.5}, {"step": "HCO* → CO* + H*", "rev-vdW-DF2": [-1.11, 0.82, 5.7, 7.1, 8.0], "r²SCAN+rVV10": [-1.27, 0.89, 4.9, 6.4, 7.5], "optB88-vdW": [-1.03, 0.87, 5.2, 6.6, 7.7], "RPBE": [-1.27, 0.71, 6.9, 8.0, 8.9], "bonds_at_the_saddle": "C–H 1.20 Å", "log10_prefactor": 14.2}, {"step": "CHCC* + H* → CH2CC*", "times": "1/3", "rev-vdW-DF2": [-0.58, 0.64, 5.7, 6.9, 7.7], "r²SCAN+rVV10": [-0.66, 0.62, 5.9, 7.0, 7.8], "optB88-vdW": [-0.58, 0.66, 5.4, 6.7, 7.5], "RPBE": [-0.7, 0.65, 5.6, 6.8, 7.6], "bonds_at_the_saddle": "C–H 1.60 Å", "log10_prefactor": 12.5}, {"step": "CH2CC* + H* → CH3CC*", "times": "1/3", "rev-vdW-DF2": [-0.1, 0.9, 3.6, 5.2, 6.3], "r²SCAN+rVV10": [-0.01, 1.06, 2.0, 3.9, 5.2], "optB88-vdW": [-0.19, 0.88, 3.9, 5.4, 6.5], "RPBE": [-0.24, 0.85, 4.2, 5.7, 6.8], "bonds_at_the_saddle": "C–H 1.64 Å", "log10_prefactor": 13.2}, {"step": "CH3CC* + H* → CH3CCH*", "times": "1/3", "rev-vdW-DF2": [-0.51, 1.02, 2.8, 4.7, 6.0], "r²SCAN+rVV10": [-0.47, 1.14, 1.6, 3.7, 5.1], "optB88-vdW": [-0.54, 1.05, 2.6, 4.5, 5.8], "RPBE": [-0.53, 0.99, 3.1, 4.9, 6.2], "bonds_at_the_saddle": "C–H 1.43 Å", "log10_prefactor": 13.7}, {"step": "CH3CCH* → CH3CCH(g)", "times": "1/3", "rev-vdW-DF2": [2.69, 2.69, -10.2, -5.4, -2.0], "r²SCAN+rVV10": [3.02, 3.02, -13.8, -8.3, -4.5], "optB88-vdW": [2.55, 2.55, -8.7, -4.2, -1.0], "RPBE": [1.82, 1.82, -0.9, 2.3, 4.5], "log10_prefactor": 18.3}, {"step": "CO* → CO(g)", "values": "as above"}, {"step": "2 H* → H2*, with no saddle by assumption", "times": "17/6", "values": "as above"}, {"step": "H2* → H2(g)", "times": "17/6", "values": "as above"}]}]}, "competing_reactions": {"fastest_steps_of_each_reactant_and_ligand": {"Ir(acac)(CO)2*": [{"step": "Ir(acac)(CO)2* → Ir(acac)(CO)* + CO*", "values": "as above"}, {"step": "Ir(acac)(CO)2* → Ir(CH3C(O)CHC(CH2)O)(CO)2* + H*", "rev-vdW-DF2": [-0.55, 0.75, 5.4, 6.5, 7.2], "r²SCAN+rVV10": [-0.6, 0.77, 5.2, 6.3, 7.1], "optB88-vdW": [-0.47, 0.84, 4.5, 5.7, 6.6], "RPBE": [0.13, 1.39, -1.4, 0.8, 2.4], "bonds_at_the_saddle": "C–H 1.51 Å", "log10_prefactor": 13.1}, {"step": "Ir(acac)(CO)2* → Ir(CO)2* + acac*", "note": "Its top is the highest of several saddles.", "rev-vdW-DF2": [-0.51, 0.95, 1.7, 3.4, 4.6], "r²SCAN+rVV10": [-0.5, 1.06, 0.6, 2.5, 3.8], "optB88-vdW": [-0.51, 0.9, 2.3, 3.9, 5.0], "RPBE": [-0.12, 1.48, -4.0, -1.3, 0.6], "bonds_at_the_saddle": "Ir–O 2.10 Å", "log10_prefactor": 11.8}, {"step": "Ir(acac)(CO)2* → Ir(acac)(CO)2(g)", "rev-vdW-DF2": [2.72, 2.72, -9.5, -4.6, -1.1], "r²SCAN+rVV10": [3.15, 3.15, -14.1, -8.4, -4.4], "optB88-vdW": [2.68, 2.68, -9.1, -4.2, -0.8], "RPBE": [0.92, 0.92, 9.6, 11.2, 12.3], "log10_prefactor": 19.3}], "AlH(CH3)2*": [{"step": "AlH(CH3)2* → Al(CH3)2* + H*, with no saddle by assumption", "values": "as above"}, {"step": "AlH(CH3)2* → Al(CH3)2* + H*", "rev-vdW-DF2": [-0.04, 0.31, 10.5, 11.0, 11.4], "r²SCAN+rVV10": [-0.11, 0.34, 10.2, 10.7, 11.1], "optB88-vdW": [0.06, 0.33, 10.3, 10.8, 11.2], "RPBE": [0.06, 0.31, 10.4, 11.0, 11.3], "bonds_at_the_saddle": "Al–H 3.62 Å", "log10_prefactor": 13.7}, {"step": "AlH(CH3)2* → AlH(CH3)* + CH3*", "rev-vdW-DF2": [-0.35, 0.36, 8.0, 8.6, 9.1], "r²SCAN+rVV10": [-0.43, 0.28, 8.9, 9.4, 9.7], "optB88-vdW": [-0.26, 0.42, 7.4, 8.1, 8.7], "RPBE": [-0.32, 0.5, 6.5, 7.4, 8.1], "bonds_at_the_saddle": "Al–C 2.71 Å", "log10_prefactor": 11.8}, {"step": "AlH(CH3)2* → AlH(CH3)2(g)", "rev-vdW-DF2": [2.85, 2.85, -12.7, -7.6, -4.0], "r²SCAN+rVV10": [3.22, 3.22, -16.6, -10.8, -6.8], "optB88-vdW": [2.78, 2.78, -11.9, -6.9, -3.4], "RPBE": [2.13, 2.13, -5.0, -1.2, 1.4], "log10_prefactor": 17.5}], "acac*": [{"step": "acac* → CH3CCHC(CH3)O* + O*", "rev-vdW-DF2": [-0.26, 0.33, 9.6, 10.2, 10.6], "r²SCAN+rVV10": [-0.3, 0.38, 9.1, 9.8, 10.2], "optB88-vdW": [-0.31, 0.25, 10.5, 10.9, 11.2], "RPBE": [-0.28, 0.42, 8.7, 9.4, 9.9], "bonds_at_the_saddle": "C–O 1.87 Å", "log10_prefactor": 13.1}, {"step": "acac* → CH3C(O)CHC(CH2)O* + H*", "values": "as above"}], "CO*": [{"step": "CO* → CO(g)", "values": "as above"}, {"step": "CO* → C* + O*", "rev-vdW-DF2": [1.5, 2.81, -17.1, -12.0, -8.4], "r²SCAN+rVV10": [1.54, 3.0, -19.1, -13.7, -9.8], "optB88-vdW": [1.4, 2.82, -17.2, -12.1, -8.5], "RPBE": [2.09, 3.19, -21.1, -15.4, -11.3], "bonds_at_the_saddle": "C–O 1.79 Å", "log10_prefactor": 12.7}], "CH3*": [{"step": "CH3* → CH2* + H*", "values": "as above"}, {"step": "CH3* → CH3(g)", "rev-vdW-DF2": [2.04, 2.04, -4.9, -1.3, 1.1], "r²SCAN+rVV10": [1.93, 1.93, -3.6, -0.3, 2.0], "optB88-vdW": [1.99, 1.99, -4.3, -0.9, 1.5], "RPBE": [1.58, 1.58, 0.1, 2.8, 4.6], "log10_prefactor": 16.6}]}, "the_precursor_alone": {"about": "One dose and purge of the precursor on the clean face at 400 °C, in rev-vdW-DF2's simulation.", "gases_given_off_less_taken_up_per_nm2": {"H2(g)": 4.7, "CO(g)": 3.9, "Ir(acac)(CO)2(g)": -2.0, "CH3C(O)CHCCH2(g)": 0.079}, "left_on_each_nm2": {"O*": 3.8, "CHCCHCC*": 1.9, "Ir*": 0.063}, "one_of_its_routes": "Ir(acac)(CO)2(g) → Ir(s) + CHCCHCC* + 2 CO(g) + 5/2 H2(g) + 2 O*", "steps": [{"step": "Ir(acac)(CO)2(g) → Ir(acac)(CO)2*", "values": "as above"}, {"step": "Ir(acac)(CO)2* → Ir(acac)(CO)* + CO*", "values": "as above"}, {"step": "Ir(acac)(CO)* → Ir(CO)* + acac*", "values": "as above"}, {"step": "acac* → CH3CCHC(CH3)O* + O*", "values": "as above"}, {"step": "CH3CCHC(CH3)O* → CH3CCHCCH3* + O*", "rev-vdW-DF2": [-0.52, 0.48, 7.9, 8.7, 9.3], "r²SCAN+rVV10": [-0.55, 0.54, 7.2, 8.2, 8.9], "optB88-vdW": [-0.64, 0.41, 8.5, 9.3, 9.8], "RPBE": [-0.5, 0.62, 6.3, 7.4, 8.2], "bonds_at_the_saddle": "C–O 1.75 Å", "log10_prefactor": 12.9}, {"step": "CH3CCHCCH3* → CH3CCHCCH2* + H*", "rev-vdW-DF2": [0.3, 1.13, 2.0, 3.8, 5.1], "r²SCAN+rVV10": [0.23, 1.17, 1.6, 3.5, 4.8], "optB88-vdW": [0.42, 1.22, 1.0, 3.0, 4.4], "RPBE": [0.49, 1.3, 0.2, 2.3, 3.8], "bonds_at_the_saddle": "C–H 1.54 Å", "log10_prefactor": 13.7}, {"step": "CH3CCHCCH2* → CH3CCHCCH* + H*", "rev-vdW-DF2": [-0.34, 0.48, 9.0, 9.7, 10.2], "r²SCAN+rVV10": [-0.51, 0.48, 8.9, 9.6, 10.1], "optB88-vdW": [-0.25, 0.51, 8.6, 9.4, 9.9], "RPBE": [-0.24, 0.56, 8.1, 9.0, 9.6], "bonds_at_the_saddle": "C–H 1.55 Å", "log10_prefactor": 13.9}, {"step": "CH3CCHCCH* → CH2CCHCCH* + H*", "rev-vdW-DF2": [0.08, 0.88, 3.6, 5.0, 6.1], "r²SCAN+rVV10": [0.08, 0.93, 3.1, 4.6, 5.7], "optB88-vdW": [0.1, 0.94, 3.0, 4.5, 5.6], "RPBE": [0.25, 1.06, 1.7, 3.4, 4.7], "bonds_at_the_saddle": "C–H 1.52 Å", "log10_prefactor": 12.8}, {"step": "CH2CCHCCH* → CHCCHCCH* + H*", "rev-vdW-DF2": [-0.09, 0.53, 8.7, 9.4, 10.0], "r²SCAN+rVV10": [-0.15, 0.47, 9.3, 10.0, 10.5], "optB88-vdW": [0.01, 0.67, 7.2, 8.3, 9.0], "RPBE": [-0.05, 0.56, 8.4, 9.2, 9.8], "bonds_at_the_saddle": "C–H 1.48 Å", "log10_prefactor": 14.1}, {"step": "CHCCHCCH* → CHCCHCC* + H*", "rev-vdW-DF2": [0.14, 1.25, 1.5, 3.6, 5.2], "r²SCAN+rVV10": [0.01, 1.31, 1.0, 3.2, 4.8], "optB88-vdW": [0.19, 1.23, 1.8, 3.9, 5.3], "RPBE": [0.15, 1.25, 1.5, 3.6, 5.2], "bonds_at_the_saddle": "C–H 1.38 Å", "log10_prefactor": 14.7}, {"step": "Ir(CO)* → Ir* + CO*", "values": "as above"}, {"step": "CO* → CO(g)", "times": "2", "values": "as above"}, {"step": "2 H* → H2*, with no saddle by assumption", "times": "5/2", "values": "as above"}, {"step": "H2* → H2(g)", "times": "5/2", "values": "as above"}, {"step": "Ir* → Ir(s)", "values": "as above"}]}, "by_thermodynamics": {"about": "Each reactant's most favourable overall reaction by itself or with the film, whatever its rate, among the calculated solids and this network's gases, by rev-vdW-DF2's free energy at 300 °C.", "Ir(acac)(CO)2": {"reaction": "8/3 IrAl(s) + Ir(acac)(CO)2(g) → 4/3 Al2O3(s) + 11/3 Ir(s) + 21/4 C(s) + 7/4 CH4(g)", "electronic energy, and free energy at 200, 300 and 400 °C with each gas at 1 bar, in eV": {"rev-vdW-DF2": [-11.32, -10.96, -10.86, -10.76], "r²SCAN+rVV10": [-12.01, -11.65, -11.56, -11.46], "optB88-vdW": [-11.88, -11.52, -11.43, -11.33], "RPBE": [-7.73, -7.38, -7.28, -7.18]}, "agreement": "The functionals agree on the sign at 300 °C, where they differ by up to 4.28 eV, or 42% of its mean size."}, "AlH(CH3)2": {"reaction": "1/2 IrAl(s) + AlH(CH3)2(g) → 1/2 IrAl3(s) + 1/4 C(s) + 7/4 CH4(g)", "electronic energy, and free energy at 200, 300 and 400 °C with each gas at 1 bar, in eV": {"rev-vdW-DF2": [-1.92, -1.93, -1.95, -1.97], "r²SCAN+rVV10": [-2.09, -2.1, -2.12, -2.14], "optB88-vdW": [-1.79, -1.79, -1.82, -1.84], "RPBE": [-1.88, -1.88, -1.91, -1.93]}, "agreement": "The functionals agree on the sign at 300 °C, where they differ by up to 0.30 eV, or 15% of its mean size."}}, "decomposition_in_the_gas": {"method": "Single points in Gaussian bases in our DFT code, on PBE0-D3(BJ) structures, for the single steps that a search with the learned potential OrbMol-v2 found likeliest. Saddles have transition-state theory's rates, and bonds that break without one a ceiling, from rejoining at every collision. The rates are for 10 Pa of the vapour in 100 Pa of N2, and are forward ones alone, so less is lost where the products rejoin. Surfaces, chains and routes of several steps aren't counted, and can be far faster. Against 5 measured rates of silanes' and aluminium alkyls' eliminations at high pressure, the rates were off by a mean factor of 18.1 in ωB97M-V, 19.8 in PBE0-D3(BJ) and 86.0 in r²SCAN-D4. As free-energy barriers, in ωB97M-V, 8 differences between them of over 0.2 eV (0.68 on average) were 29% off, and 100% had the right sign. So ωB97M-V missed our pass mark (tenfold, with differences under 50% off and 85% right in sign). No transition metal's rate was checked, nor the slowing at low pressure. These rates aren't in the simulation.", "Ir(acac)(CO)2": {"fastest_at_400_°C": "Ir(acac)(CO)2 → Ir(acac)(CO) + CO", "log10 of a ceiling on the calculated channels' forward rate per second at 200, 300 and 400 °C": {"ωB97M-V": [-11.7, -6.4, -2.7], "PBE0-D3(BJ)": [-14.8, -9.0, -5.0], "r²SCAN-D4": [-15.8, -9.8, -5.7], "ωB97M(2)": [-13.8, -8.1, -4.2], "CCSD(T)": [-12.9, -7.4, -3.6]}}, "AlH(CH3)2": {"fastest_at_400_°C": "AlH(CH3)2 → AlH(CH3) + CH3", "log10 of a ceiling on the calculated channels' forward rate per second at 200, 300 and 400 °C": {"ωB97M-V": [-20.9, -14.0, -9.5], "PBE0-D3(BJ)": [-19.9, -12.5, -7.8], "r²SCAN-D4": [-18.8, -11.5, -6.9], "ωB97M(2)": [-21.1, -13.9, -9.3], "CCSD(T)": [-20.2, -13.2, -8.7]}, "notes_on_the_results": {"doubts": ["The splitting of Al2H2(CH3)4 or Al3H3(CH3)6 isn't counted as decomposition. In ωB97M-V, under 0.1% of the formula units in 10 Pa are single AlH(CH3)2 at 100 °C, and 99.9% at 400 °C. The total lacks their reactions with each other, and the oligomers' own channels."]}}}}, "simulated_growth": {"about": "Simulated every 25 °C. Growth is the metal's atoms a nm² in the last cycle, and counts from 0.15. It's unlimited, as in chemical vapour deposition, if it's over 30 or if a dose of the precursor by itself still deposits over a quarter as much after 200 to 1,900 s of it, on the shared steps, which lack any traps or routes that this cycle's add. That deposit may then still be changing, by tenfold or more. What one reactant deposits otherwise is named at about that share, and etching is a net loss of the metal. Such rates assume an endless supply of gas. Self-limited growth needn't be saturated, since the cycle may clear the residues that stop a reactant by itself. A window is where growth is self-limited, the metal's share of the deposit is within 9 at.% of the film's, the precursor doesn't go on depositing with its residues, and no foreign solid is named. One is named only if it's favoured at the end of every dose (in unlimited growth, of the precursor's), among the elements and the incomplete set of compounds, nearly all binary, that were calculated. The face also has to hold over one atom a nm² of each of its foreign elements, even if only in whole ligands, so a solid may be favoured within a window too. Of several, the one that gains most for each of its atoms is named, though another may be more stable. All four functionals put every checked deposition from a halide, a carbonyl or RuO4 too far uphill, by about half of its enthalpy's mean size, so a lack of growth, or etching, may be false even where they agree.", "doubt": "Any metal from the precursor by itself grows at this compound face's rates, though it would soon cover the face, so such growth may be false. The precursor's carbon has no sink in the model's main runs, so any that stays shuts the face, and limits the growth by assumption. A lack of deposition by the precursor alone, or a window's upper end, is therefore no sign that it's stable. In the other limit, if its carbon can also become graphite with no barrier, which may be too easy, the precursor alone still stops up to 650 °C in rev-vdW-DF2. Other residues, or fragments that don't reach bare C, can still shut the face, so that is no sign of stability either.", "rev-vdW-DF2": {"outcomes": {"50 to 75 °C": "no growth of IrAl, with solid Al2O3 favoured", "100 to 250 °C": "no growth of IrAl, with solid C favoured", "275 °C": "no growth of IrAl, with solid C favoured; the co-reactant by itself, from the clean face, goes on depositing its own metal", "300 to 650 °C": "the cycles deposit an excess of the co-reactant's metal, with solid C favoured; the co-reactant by itself, from the clean face, goes on depositing its own metal"}, "°C": [100, 150, 200, 250, 300, 350, 400], "Ir in a cycle": [0.01, 0, 0, 0, 0, 0, 0], "Al in a cycle": [0, 0, 0, 0.11, 2.1, 18, 150], "Ir from the precursor alone, with no sink for its carbon": [0.0086, 0, 0, 0, 0, 0, 0], "Ir from the precursor alone, if its residues can form solids, and its carbon graphite, with no barrier": [0.0086, 0, 0, 0, 0, 0, 0], "atoms from AlH(CH3)2 alone, in one dose after a long exposure of the clean face": [0, 0, 0, 0.085, 1.8, 18, 150], "still_changing_in_the_last_cycle": "250 °C", "C left in broken ligands by its first dose": [6.8, 6.9, 10, 9.8, 9.3, 9.3, 9.4], "at_275_°C_where_the_cycles_give_no_growth": {"left_on_each_nm2": {"Al*": 16, "Al(CH3)*": 7.7, "CHCCHCC*": 3.6}, "most_limiting_step": "CH2CCHCCH* → CH2CCHCCH(g), in the dose and purge of AlH(CH3)2. Its barrier on the bare face is 3.64 eV. Made ten times faster both ways, it raises the growth a few cycles later from 6.9e-05 to 0.00024, the most of 49 tried that pile up no residue. Over the last 20 of 200 more cycles the mean growth is 0.00025 with that haste, and 6.9e-05 without."}}, "r²SCAN+rVV10": {"outcomes": {"50 to 125 °C": "no growth of IrAl, with solid Al2O3 favoured", "150 to 325 °C": "no growth of IrAl, with solid C favoured", "350 to 375 °C": "no growth of IrAl, with solid C favoured; the co-reactant by itself, from the clean face, goes on depositing its own metal", "400 to 650 °C": "the cycles deposit an excess of the co-reactant's metal, with solid C favoured; the co-reactant by itself, from the clean face, goes on depositing its own metal"}, "°C": [100, 150, 200, 250, 300, 350, 400], "Ir in a cycle": [0.0052, 0, 0, 0, 0, 0, 0], "Al in a cycle": [0, 0, 0, 0, 0.012, 0.046, 2.8], "Ir from the precursor alone, with no sink for its carbon": [0, 0, 0, 0, 0, 0, 0], "Ir from the precursor alone, if its residues can form solids, and its carbon graphite, with no barrier": [0, 0, 0, 0, 0, 0, 0], "atoms from AlH(CH3)2 alone, in one dose after a long exposure of the clean face": [0, 0, 0, 0, 0, 0.17, 2.2], "still_changing_in_the_last_cycle": "300 and 350 °C", "C left in broken ligands by its first dose": [8.2, 8.1, 9.2, 11, 11, 11, 10], "at_375_°C_where_the_cycles_give_no_growth": {"left_on_each_nm2": {"Al*": 16, "Al(CH3)*": 8.2, "CHCCHCC*": 3.6}, "most_limiting_step": "CH2CCHCCH* → CH2CCHCCH(g), in the dose and purge of AlH(CH3)2. Its barrier on the bare face is 4.08 eV. Made ten times faster both ways, it raises the growth a few cycles later from 0.00014 to 0.00046, the most of 43 tried that pile up no residue. Over the last 20 of 200 more cycles the mean growth is 0.00047 with that haste, and 0.00014 without."}}, "optB88-vdW": {"outcomes": {"50 °C": "no growth of IrAl, with solid Al2O3 favoured", "75 to 250 °C": "no growth of IrAl, with solid C favoured", "275 °C": "no growth of IrAl, with solid C favoured; the co-reactant by itself, from the clean face, goes on depositing its own metal", "300 to 650 °C": "the cycles deposit an excess of the co-reactant's metal, with solid C favoured; the co-reactant by itself, from the clean face, goes on depositing its own metal"}, "°C": [100, 150, 200, 250, 300, 350, 400], "Ir in a cycle": [0.0096, 0, 0, 0, 0, 0, 0], "Al in a cycle": [0, 0, 0, 0, 1.4, 11, 97], "Ir from the precursor alone, with no sink for its carbon": [0.0085, 0, 0, 0, 0, 0, 0], "Ir from the precursor alone, if its residues can form solids, and its carbon graphite, with no barrier": [0.0085, 0, 0, 0, 0, 0, 0], "atoms from AlH(CH3)2 alone, in one dose after a long exposure of the clean face": [0, 0, 0, 0, 1.1, 11, 97], "still_changing_in_the_last_cycle": "250 to 275 °C", "C left in broken ligands by its first dose": [6.2, 6.8, 10, 9.9, 9.7, 9.7, 9.6], "at_275_°C_where_the_cycles_give_no_growth": {"left_on_each_nm2": {"Al*": 16, "Al(CH3)*": 7.8, "CHCCHCC*": 3.6}, "most_limiting_step": "Al(CH3)* → Al* + CH3*, in the dose and purge of AlH(CH3)2. Its barrier on the bare face is 1.64 eV. Made ten times faster both ways, it raises the growth a few cycles later from 0.00054 to 0.0015, the most of 47 tried that pile up no residue. Over the last 20 of 200 more cycles the mean growth is 0.0015 with that haste, and 0.00054 without."}}, "RPBE": {"outcomes": {"50 to 350 °C": "no growth of IrAl, with solid C favoured", "375 °C": "no growth of IrAl, with solid C favoured; the co-reactant by itself, from the clean face, goes on depositing its own metal", "400 to 650 °C": "the cycles deposit an excess of the co-reactant's metal, with solid C favoured; the co-reactant by itself, from the clean face, goes on depositing its own metal"}, "°C": [100, 150, 200, 250, 300, 350, 400], "Ir in a cycle": [0, 0, 0, 0, 0, 0, 0], "Al in a cycle": [0, 0, 0, 0, 0, 0.086, 1.2], "Ir from the precursor alone, with no sink for its carbon": [0.011, 0.0068, 0, 0, 0, 0, 0], "Ir from the precursor alone, if its residues can form solids, and its carbon graphite, with no barrier": [0.011, 0.0068, 0, 0, 0, 0, 0], "atoms from AlH(CH3)2 alone, in one dose after a long exposure of the clean face": [0, 0, 0, 0, 0, 0.061, 0.84], "still_changing_in_the_last_cycle": "350 to 375 °C", "earlier_cycles_that_did_grow_where_the_last_doesn't,_if_ten_or_more": {"375 °C": 13}, "C left in broken ligands by its first dose": [5.9, 4.7, 5.3, 8.8, 9.1, 8.8, 7.6], "at_375_°C_where_the_cycles_give_no_growth": {"left_on_each_nm2": {"Al*": 14, "Al(CH3)*": 6.9, "CHCCHCC*": 3.5, "C2*": 0.083}, "most_limiting_step": "CH2CCHCCH* → CH2CCHCCH(g), in the dose and purge of AlH(CH3)2. Its barrier on the bare face is 2.23 eV. Made ten times faster both ways, it raises the growth a few cycles later from 2.7e-06 to 0.0002, the most of 44 tried that pile up no residue. Over the last 20 of 200 more cycles the mean growth is 0.00022 with that haste, and 2.7e-06 without."}}, "rev-vdW-DF2, if every adsorbate crowds every other": {"50 to 125 °C": "no growth of IrAl", "150 to 250 °C": "no growth of IrAl, with solid Al2O3 favoured", "275 °C": "no growth of IrAl, with solid Al2O3 favoured; the co-reactant by itself, from the clean face, goes on depositing its own metal", "300 °C": "the cycles deposit an excess of the co-reactant's metal; the co-reactant by itself, from the clean face, goes on depositing its own metal", "325 to 500 °C": "the cycles deposit an excess of the co-reactant's metal, with solid C favoured; the co-reactant by itself, from the clean face, goes on depositing its own metal", "525 to 650 °C": "the cycles deposit an excess of the co-reactant's metal; the co-reactant by itself, from the clean face, goes on depositing its own metal"}}, "one_simulated_cycle": {"about": "Cycle 9 of rev-vdW-DF2's simulation at 400 °C, on each nm². Only the largest amounts are given.", "doses": [{"dose": "Ir(acac)(CO)2", "gases_given_off_less_taken_up": {"H2(g)": 0.047, "C2H2(g)": 0.016}, "left_after_its_purge": {"Al*": 16, "Al(CH3)*": 6.0, "CHCCHCC*": 3.6}, "change_in_solids": {"Al(s)": 0.045}}, {"dose": "AlH(CH3)2", "gases_given_off_less_taken_up": {"H2(g)": 380, "AlH(CH3)2(g)": -150, "C2H2(g)": 150, "CH3CCH(g)": 2.1, "CH4(g)": 0.24, "CH3(g)": 0.036, "CH2CCHCCH(g)": 0.0084}, "left_after_its_purge": {"Al*": 16, "Al(CH3)*": 6.0, "CHCCHCC*": 3.6}, "change_in_solids": {"Al(s)": 150}}]}, "simulated_window_up_to_400_°C": {"rev-vdW-DF2": "none", "r²SCAN+rVV10": "none", "optB88-vdW": "none", "RPBE": "none", "agreement": "No functional has one.", "rev-vdW-DF2, if every adsorbate crowds every other": "none", "rev-vdW-DF2, if the steps whose tops weren't found have no barrier": "none"}}